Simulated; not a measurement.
{"formula": "Mg4VPt5", "space_group": "P4/mmm", "property": "orbital make-up of the electronic states", "method": {"name": "r²SCAN, with Löwdin's projections of the states", "program": "our DFT code", "known_error": "In our tests on 61 crystals, our DFT code and VASP agreed within 0.05 eV on a centre and 1 point on a share nine times in ten, but another choice of orbitals often changes a share by 10 to 60% of itself, and typically moves a centre by 0.1 eV, or by 0.3 for an early metal's d and 0.7 for a metal's p."}, "notes": ["Our DFT code projects the states on free atoms' orbitals, made orthogonal by Löwdin's method, and our own script averages over energy, so counts and shares are approximate.", "A shell's centre is the mean energy of the middle 80% of its filled states, over all its element's atoms, and its marks are the means around their 10% and 90% points. Its count includes its share of the bonds, so a formally empty shell has one too.", "Energies are from the Fermi level, and states are counted down to −12 eV, or −17 for V 3d. A shell may have gaps between its marks, so its centre is a mean and needn't be a level. Weight in a distant band can pull a mark far out, and the centre too.", "Densities of states are of both spins, and are converged to about 5%, except beside narrow peaks and in dips. Those at the Fermi level are averaged over about 0.1 eV, so beside a steep edge they take in its tail.", "The rest of the states lies in shells that aren't named, such as most elements' outer s, or in no orbital, as between the atoms. Most metals' empty p shells aren't projected on, so their neighbours' counts and shares take in part of that weight.", "These states are calculated without spin–orbit coupling, which would split Pt 5d.", "The remaining notes are on the crystal's structure and ground state.", "r²SCAN can give a metal moments that are too large, or that the real one lacks, and can choose the wrong order."], "values": {"filled_shells": {"V 3d": {"electrons_per_atom": 3.8, "centre_eV": -1.95, "lower_mark_eV": -5.1, "upper_mark_eV": -0.3}, "Pt 5d": {"electrons_per_atom": 9.3, "centre_eV": -3.49, "lower_mark_eV": -5.2, "upper_mark_eV": -1.8}}, "states_at_the_fermi_level_per_eV_per_atom": 0.34, "mean_states_per_eV_per_atom_in_ranges_from_the_fermi_level": {"−1.5 to 0 eV": 0.46, "−0.3 to 0 eV": 0.38, "0 to 0.3 eV": 0.34, "0 to 1.5 eV": 0.4}, "shares_at_the_fermi_level_percent": {"V 3d": 34, "Pt 5d": 27, "the rest": 39}, "states_at_the_fermi_level_per_eV_per_atom_of_its_element": {"V 3d": 1.16, "Pt 5d": 0.18}}, "structure": {"cell": {"a": 2.913, "c": 18.019}, "sites": [["Mg", "2g", 0, 0, 0.2011], ["Mg", "2g", 0, 0, 0.4003], ["V", "1a", 0, 0, 0], ["Pt", "1d", 0.5, 0.5, 0.5], ["Pt", "2h", 0.5, 0.5, 0.0969], ["Pt", "2h", 0.5, 0.5, 0.3005]], "relaxed_in": "r²SCAN", "starting_structure": "a calculated one from the Alexandria database"}, "ground_state": {"method": "r²SCAN", "program": "our DFT code", "energy_above_hull_meV_per_atom": 31, "magnetic_order": "antiferromagnetic"}, "notes_on_the_results": {"notes": ["Within 1.5 eV of the Fermi level the density of states, per eV and atom and averaged over about 0.1 eV, is highest (0.52) at −0.50 eV. Within 1.5 eV of the Fermi level it is lowest (0.33) at +0.75 eV."]}, "run_times": {"this_property": ["Our DFT code, r²SCAN single point with density of states (20 atoms, 216 k-points, 1,056-point k-mesh for the density of states, spin-polarised): 3.1 min on 16 vCPUs (AMD EPYC)."]}}